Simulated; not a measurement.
{"formula": "CuMgInF6", "space_group": "P4_2nm", "property": "electric field gradients and quadrupole couplings", "method": {"name": "r²SCAN", "program": "dft", "known_error": "In our tests on 74 crystals, 83 quadrupole couplings of various elements lay typically 10% from the measured ones, and within 25% four times in five, though small ones can be far off."}, "notes": ["The gradients are for atoms at rest. Vzz is the tensor's principal value of largest size. A coupling is the size of eQVzz/h, for the isotope's tabulated quadrupole moment Q (Stone, IAEA, INDC(NDS)-0833, 2021). A site's number counts its element's sites in the structure's order.", "Spin–orbit coupling is left out, which can move the gradients at and beside In. In our tests it moved some heavy elements' by next to nothing, and Bi's in Bi₂Se₃ by over half.", "The remaining notes are on the crystal's structure and ground state.", "r²SCAN puts Cu's and Ag's filled d levels too high, so such a compound's gap is typically 1 to 2 eV too narrow, and can close."], "caution": "Some of these results are doubtful; see the notes after them.", "values": {"sites": {"Cu": {"Vzz_1e21_V_per_m2": 1.59, "asymmetry": 0.18, "Vzz_axis": "at right angles to c", "isotope": "63Cu", "quadrupole_coupling_size_MHz": 8.47, "highest_NQR_line_MHz": 4.26}, "Mg": {"Vzz_1e21_V_per_m2": 0.65, "asymmetry": 0.5, "isotope": "25Mg", "quadrupole_coupling_size_MHz": 3.13, "highest_NQR_line_MHz": 0.899}, "In": {"Vzz_1e21_V_per_m2": 4.49, "asymmetry": 0.16, "isotope": "115In", "quadrupole_coupling_size_MHz": 83.7, "highest_NQR_line_MHz": 13.9}, "F1": {"Vzz_1e21_V_per_m2": -7.15, "asymmetry": 0.83}, "F2": {"Vzz_1e21_V_per_m2": 8.0, "asymmetry": 0.71}, "F3": {"Vzz_1e21_V_per_m2": 7.5, "asymmetry": 0.91}}}, "structure": {"cell": {"a": 4.847, "c": 9.716}, "sites": [["Cu", "2a", 0, 0, 0], ["Mg", "2a", 0, 0, 0.3332], ["In", "2a", 0, 0, 0.6682], ["F", "4c", 0.1872, 0.1872, 0.4952], ["F", "4c", 0.198, 0.198, 0.1833], ["F", "4c", 0.2124, 0.2124, 0.8224]], "relaxed_in": "r²SCAN", "starting_structure": "a calculated one from the Alexandria database"}, "ground_state": {"method": "r²SCAN", "program": "dft", "energy_above_hull_meV_per_atom": 108, "magnetic_order": "none"}, "notes_on_the_results": {"notes": ["By Löwdin's projections, Cu's d orbitals hold 9.92 electrons, and dxy + dx²−y² − (dxz + dyz)/2 − dz² is −0.02, with z along the axis of Vzz. These counts move charge from anions to cations, so they compare only between sites with like neighbours, and to about 0.03 electron. A positive imbalance makes Vzz more positive, but uneven p orbitals, which aren't counted, often outweigh it.", "At Mg, In, F1, F2 and F3, a coarser mesh of k-points may change the gradient by up to a quarter, or by 0.04 × 10²¹ V/m² where it is small.", "Where the asymmetry is near 1, Vzz's sign and axis say little."]}, "run_times": {"this_property": ["r²SCAN single point with electric field gradients (18 atoms, 800 k-points): 21 s on 16 vCPUs (AMD EPYC).", "r²SCAN single point with electric field gradients (18 atoms, 384 k-points): 34 s on 4 vCPUs (AMD EPYC).", "r²SCAN single point (18 atoms, 384 k-points): 52 s on 4 vCPUs (AMD EPYC).", "Together these used 11 vCPU-minutes."]}}